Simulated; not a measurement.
{"formula": "KCu3S2", "space_group": "C2/m", "property": "band gap under pressure", "method": {"name": "r²SCAN, from cells of slightly less and more volume with the shape and atoms relaxed, at 0 K", "program": "dft", "known_error": "In our tests of r²SCAN on nine mostly stiff crystals without moments, the gap's dE/d ln V was on average 1.0 eV from the measured one and its dE/dP 7 meV per GPa, though a soft crystal's error per GPa can be many times that."}, "notes": ["The remaining notes are on the crystal's structure and ground state.", "A real form can lie above another if it is made at high pressure or temperature. DFT can also misrank two forms, as r²SCAN puts rutile above anatase, and hcp Co above bcc.", "r²SCAN puts Cu's and Ag's filled d levels too high, so such a compound's gap is typically 0.6 to 1.1 eV too narrow, and can close."], "structure": {"cell": {"a": 14.52, "b": 3.869, "c": 8.246, "beta": 113.04}, "sites": [["K", "4i", 0.1338, 0, 0.0434], ["Cu", "4i", 0.0649, 0, 0.4115], ["Cu", "4i", 0.31, 0, 0.5799], ["Cu", "4i", 0.4061, 0, 0.3614], ["S", "4i", 0.1935, 0, 0.691], ["S", "4i", 0.4774, 0, 0.7589]], "relaxed_in": "r²SCAN", "starting_structure": "a measured one from the Crystallography Open Database"}, "values": {"gap_slope_with_pressure_meV_per_GPa": 34.7, "gap_slope_with_log_volume_eV": -1.7, "least_direct_gap_slope_with_log_volume_eV": -1.48, "hydrostatic_bulk_modulus_GPa": 48.9}, "ground_state": {"method": "r²SCAN", "program": "dft", "energy_above_hull_meV_per_atom": 23, "band_gap_eV": 0.77, "magnetic_order": "none"}, "notes_on_the_results": {"notes": ["With 2% less and more volume (steps of 0.02 in ln V), and the shape and atoms relaxed, the pressure changes by +1.03 and −0.92 GPa, which is a bulk modulus of 48.9 GPa. Each 1% of volume changes a by 0.23%, b by 0.27% and c by 0.51%, and the angles too.", "The r²SCAN gap changes by +32 meV when squeezed and by −36 meV when stretched, so dE/d ln V is −1.70 eV and dE/dP is 34.7 meV per GPa.", "The least direct gap changes by +29 meV when squeezed and by −31 meV when stretched, so its dE/d ln V is −1.48 eV and its dE/dP is 30.3 meV per GPa.", "The remaining notes are on the crystal's structure and ground state.", "The crystal lies 23 meV per atom above another structure of this formula, one built by analogy with a form of CsCu₃S₂, in space group P-3m1."]}, "run_times": {"this_property": ["r²SCAN relaxation in a fixed cell, 7 runs (12 atoms, 200 k-points): from 12 s (3 steps) to 28 s (4 steps) on 16 vCPUs (AMD EPYC), summing to 2.3 min.", "r²SCAN single point with band energies, 3 runs (12 atoms, 108 k-points, bands at 35 k-points): 26 to 27 s each on 4 vCPUs (AMD EPYC), summing to 79 s.", "Together these used 42 vCPU-minutes."]}}